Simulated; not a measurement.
{"formula": "Cs3RbCo2Br8", "space_group": "P-3m1", "property": "magnetic ground state among collinear orders", "method": {"name": "r²SCAN+U+rVV10 (U = 2.3 eV on Co)", "program": "dft", "known_error": "On oxides and halides with a U in our tests, it told rightly whether a magnet has a net moment or is an antiferromagnet in 158 of 184, missed measured ordered moments by 0.3 μB on average, and gave an order to 10 of 11 that really have none. Its competing phases and elements may have used any of our builds. Put on one zero, their energies agreed within 0.13 meV per atom in nine of ten, but about one magnetic run in fifty ended in another state."}, "notes": ["The moments are spins alone, and a site's is that within a sphere whose radius is about 0.4 of its atom's shortest bond.", "A label such as Br1 counts that element's sites, in the structure's order.", "In our tests on five chlorides and bromides, the gap in r²SCAN with a U was up to 1.5 eV too narrow."], "caution": "Some of these results are doubtful; see the notes after them.", "structure": {"cell": {"a": 7.885, "c": 10.156}, "sites": [["Cs", "1a", 0, 0, 0], ["Cs", "2d", "1/3", "2/3", 0.3785], ["Rb", "1b", 0, 0, 0.5], ["Co", "2d", "1/3", "2/3", 0.8083], ["Br", "2d", "1/3", "2/3", 1.0408], ["Br", "6i", 0.1726, 0.8274, 0.7094]], "relaxed_in": "r²SCAN+U+rVV10 (U = 2.3 eV on Co)", "starting_structure": "a calculated one from the Alexandria database"}, "values": {"magnetic_order": "antiferromagnetic", "kind_of_order_is_decided_in_this_method": true, "net_moment_μB_per_formula_unit": 0.0, "site_moments_μB": {"Co": [2.59, -2.59], "Br1": [0.04, -0.04], "Br2": [0.04, -0.04]}, "list_of_orders": [{"order": "the ground state's order (spins opposed in 1/3 of the Co–Co pairs at 5.99 Å and 1/3 at 7.74 Å)", "energy_meV_per_magnetic_atom": -0.7}, {"order": "spins opposed in 2/3 of the Co–Co pairs at 5.99 Å and 1/3 at 7.74 Å", "energy_meV_per_magnetic_atom": -0.7}, {"order": "spins opposed in 2/3 of the Co–Co pairs at 5.99 Å and 2/3 at 7.74 Å", "energy_meV_per_magnetic_atom": -0.5}, {"order": "spins opposed in 1/3 of the Co–Co pairs at 5.99 Å and 2/3 at 7.74 Å", "energy_meV_per_magnetic_atom": -0.5}, {"order": "spins opposed in all of the Co–Co pairs at 5.99 Å and all at 7.74 Å", "energy_meV_per_magnetic_atom": -0.4}, {"order": "parallel spins", "energy_meV_per_magnetic_atom": 0}]}, "ground_state": {"method": "r²SCAN+U+rVV10", "program": "dft", "energy_above_hull_meV_per_atom": 65}, "notes_on_the_results": {"notes": ["By their coarse meshes of k-points, the list's energies can be several meV off.", "The lowest orders that were compared lie within 1 meV per magnetic atom of each other, so in this method the crystal would order only below about 10 K, if at all, unless other pairs of spins couple more strongly.", "The crystal's relaxation moved far from the starting structure.", "Spins are opposed in 1/3 of the Co–Co pairs at 5.99 Å and in 1/3 at 7.74 Å. The spins form (100) layers 2.3 to 4.6 Å apart, two up and two down.", "This is the lowest state found from 14 collinear starts. The list's distances and energies, per Co, are from rougher runs with fewer k-points, on the structure relaxed from parallel spins. With the full k-points, and relaxed only where that promised a gain, this state lies 0.7 meV per Co below parallel spins. Relaxing this order promised next to no gain, so its structure is the one to which the parallel start relaxed. The list leaves out further states, from −0.4 up.", "The electrons with a U may settle in several states, and this is the lowest that a search found in this cell."]}}